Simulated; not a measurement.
{"formula": "NaCaAs", "space_group": "Pnma", "property": "refractive index and optical absorption", "method": {"name": "r²SCAN by independent particles, moved to HSE06's gap, without excitons, local fields, phonons or spin–orbit coupling", "program": "dft", "known_error": "In our tests on 54 crystals with direct gaps over 1.2 eV, it missed the refractive index measured below the gap by 3% on average, while Abbe numbers were about a quarter too high, and absorption near the edge was often only half the measured."}, "notes": ["The onsets share the error of HSE06's gap. In our tests on 150 semiconductors to which it gave 1 to 4 eV, HSE06 missed the measured gap by 0.3 eV on average, and was up to about 1 eV too narrow in ionic ones.", "The remaining notes are on the crystal's structure and ground state.", "The gap in r²SCAN is typically 20 to 30% too narrow, by our tests."], "caution": "Some of these results are doubtful; see the notes after them.", "values": {"refractive_index_at_long_wavelengths": 2.79, "electronic_permittivity": 7.8, "refractive_index_at_589_nm": 3.45, "refractive_index_at_589_nm_by_polarisation": {"along a": 3.37, "along b": 3.46, "along c": 3.52}, "birefringence_at_long_wavelengths": 0.05, "birefringence_at_589_nm": 0.146, "abbe_number": null, "onset_of_direct_absorption_at_1_per_μm_eV": 1.86, "onset_above_band_gap_eV": 0.07, "onset_of_direct_absorption_at_10_per_μm_eV": 2.42, "direct_absorption_at_589_nm_per_μm": 2.1, "efficiency_of_an_ideal_solar_cell_0.5_μm_thick_by_direct_absorption_percent": 23.8}, "structure": {"cell": {"a": 7.476, "b": 4.403, "c": 8.894}, "sites": [["Na", "4c", 0.1346, 0.25, 0.0587], ["Ca", "4c", 0.041, 0.25, 0.675], ["As", "4c", 0.2381, 0.25, 0.3738]], "relaxed_in": "r²SCAN", "starting_structure": "a calculated one from the Alexandria database"}, "ground_state": {"method": "r²SCAN", "program": "dft", "energy_above_hull_meV_per_atom": 23, "magnetic_order": "none"}, "notes_on_the_results": {"notes": ["Every transition is moved up by 0.06 eV, which makes the least direct gap 1.79 eV, as in HSE06. That is also its band gap.", "The transition across r²SCAN's least direct gap, at Γ, is allowed: its Kane energy 2|p|²/m is 5.46 eV, as a mean over polarisations (8.1 along a, 8.3 along b and 0.00 along c). That is summed over the 2 transitions within about 0.03 eV of the lowest.", "Some polarisation reaches 1 per μm at 1.82 eV, and at 2.24 eV all of them do, a spread of 0.42 eV. By axis, it is first reached at 1.85 eV along a, 1.82 eV along b and 2.24 eV along c.", "Up to 9 eV, the mean ε₂, smoothed by 0.1 eV, has a peak of 16 at 3.4 eV.", "Light of 589 nm lies above the direct gap, so the index there is the real part of a complex one, which we haven't tested and which can change fast with the wavelength. The mean index rises by 0.7045 from 656 to 486 nm, for an Abbe number of 3.5, which doesn't count, since the crystal absorbs at or near those wavelengths.", "Sunlight (AM1.5G) offers 19.8 mA/cm² above the band gap of 1.79 eV, of which a film 500 nm thick on a mirror, with no reflection at its front, absorbs 17.3. With only the radiative loss of a perfect absorber with that gap, a film's efficiency would be 23.8%.", "Spin–orbit coupling, which is left out, narrows the band gap by 0.06 eV, and may move the onsets by as much.", "The remaining notes are on the crystal's structure and ground state.", "The crystal lies 23 meV per atom above another structure of this formula, one from our own calculations in space group Pnma too but with its atoms arranged differently."]}, "run_times": {"this_property": ["HSE06 single point with band energies (12 atoms, 45 k-points, bands at 6 k-points): 29 s on 16 vCPUs (Intel Xeon).", "r²SCAN single point with independent-particle optics (12 atoms, 60 k-points, 30-point k-mesh for the optics, 142 bands, k·p interpolation between the k-points): 93 s on 4 vCPUs (Intel Xeon).", "r²SCAN single point with independent-particle optics (12 atoms, 60 k-points, 1 k-point for the optics, 42 empty bands): 25 s on 4 vCPUs (Intel Xeon).", "Together these used 16 vCPU-minutes."]}}